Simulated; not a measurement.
{"material": "amorphous Sc₁O₁.₂₉N₀.₁₄ on GaN", "family": "amorphous insulators on GaN and silicon carbide", "design": {"channel": "GaN", "host": "Sc", "guest": null, "share": 0.1, "nitrogen": 0.1}, "what": "one cell of amorphous Sc₁O₁.₂₉N₀.₁₄", "formula": "Sc44N6O57", "method": "Quenched from the melt with the learned potential PET-MAD, which also gave the vibrations, and relaxed with its cell in r²SCAN (our DFT code). The gap with vibrations is from one snapshot, so its difference from the gap at rest is noisy. A gap is at Γ. It passes over one filled level for every 20 anions, and up to as many empty ones that are spread over fewer than ten atoms. Our DFT code is version 0.2.0, and VASP is version 6.6.1, in our patched build r10. PET-MAD gives forces in two ways, as the gradient of its energy and by a quicker direct prediction, which needn't agree with it. This cell was quenched with the gradient, and the glasses in the method's own check against measurements with the direct forces. The optical permittivity is from r²SCAN in VASP.", "check_against_measurements": {"summary": "Barriers for holes were compared with 18 photoemission values from three groups, mostly of simple oxides on GaN. A change of insulator within one group's values was 0.63 eV off, against 1.03 eV for predicting no change, but among the metal oxides alone it was hardly better than predicting no change. Barriers for electrons failed the same check (1.6 eV off, no better than no change), and oxynitrides, the interface's own dipole and the other properties are unchecked.", "properties": {"barrier for holes": {"bar": "missed, with an error in a change of 0.63 eV, where 0.5 was allowed and predicting no change gives 1.03", "least_change_taken_as_resolved": "0.65 eV"}}, "failed": {"barrier for electrons": "an error in a change of 1.63 eV, against a bar of 0.50 and 1.60 for predicting no change"}}, "known_limit": "Against 12 measured cases on GaN and SiC, ten of this method's conduction edges were within about 0.8 eV, as often high as low. MgO's was about 3 eV too low, and that of an oxide of Al and Ti 1.5 eV too high. So a change in the barrier for electrons between insulators was no better than predicting none.", "caveats": ["By our own rule, a cell is partly crystallised if its cations' strongest Bragg peak is over half a perfect crystal's. Glassy ones have 0.15 to 0.4 of it, and some lie between.", "The hybrid's gaps of these glasses can miss those of real films by about 2 eV either way. Silica's is 9.9 eV against a measured 8.9 (Afanas'ev and Stesmans, 2000), and MgO's barriers on GaN are 2.3 eV for holes and 0.1 for electrons, against a measured 1.2 and 2.8 (Supardan and colleagues, 2019)."], "quench_ps": 13.8, "partly_crystallised": false, "density_g_cm3": 3.677, "optical_permittivity_zz": 4.46, "gap_ev": {"r2scan": 3.51, "hse06": 4.512, "dielectric_dependent_pbe0": 5.039, "dielectric_dependent_pbe0_with_vibrations": 4.87}, "cations": {"Sc": {"anions_around": 5.682, "median_bond_angstrom": 2.115}}, "largest_force_left_ev_angstrom": 0.024, "structure_from_learned_potential": {"lattice_angstrom": [[11.045, 0.0, 0.0], [0.0, 11.045, 0.0], [0.0, 0.0, 11.045]], "sites_fractional": [["O", 0.1153, 0.0009, 0.9971], ["Sc", 0.4766, 0.9551, 0.7004], ["Sc", 0.1752, 0.1051, 0.3399], ["O", 0.0049, 0.4285, 0.2957], ["Sc", 0.4851, 0.0465, 0.4554], ["Sc", 0.6657, 0.032, 0.2273], ["Sc", 0.0252, 0.0008, 0.8247], ["Sc", 0.8051, 0.2682, 0.7864], ["Sc", 0.0262, 0.3734, 0.94], ["Sc", 0.5244, 0.7429, 0.1133], ["O", 0.3652, 0.0728, 0.5902], ["O", 0.3816, 0.0563, 0.8252], ["O", 0.7348, 0.8335, 0.5678], ["O", 0.2027, 0.9359, 0.2503], ["O", 0.1131, 0.0994, 0.6895], ["O", 0.4872, 0.8685, 0.5352], ["O", 0.8981, 0.2266, 0.9569], ["Sc", 0.7373, 0.573, 0.9075], ["O", 0.82, 0.132, 0.1838], ["O", 0.3953, 0.8085, 0.7808], ["O", 0.1938, 0.7511, 0.9753], ["O", 0.538, 0.634, 0.4864], ["O", 0.6083, 0.1652, 0.3605], ["Sc", 0.2827, 0.1718, 0.7112], ["O", 0.884, 0.4334, 0.8262], ["O", 0.1022, 0.4561, 0.0837], ["O", 0.3512, 0.0745, 0.0542], ["O", 0.1161, 0.5229, 0.8519], ["O", 0.9898, 0.8004, 0.4678], ["N", 0.7092, 0.4284, 0.4223], ["O", 0.8738, 0.9727, 0.9338], ["O", 0.3926, 0.8496, 0.0653], ["Sc", 0.1141, 0.8414, 0.1256], ["Sc", 0.4585, 0.643, 0.8263], ["Sc", 0.1712, 0.3633, 0.2647], ["Sc", 0.1005, 0.9223, 0.5925], ["O", 0.5487, 0.4241, 0.2209], ["N", 0.3167, 0.5817, 0.6942], ["O", 0.7591, 0.901, 0.3316], ["Sc", 0.7127, 0.2473, 0.5007], ["O", 0.069, 0.4986, 0.5128], ["Sc", 0.4612, 0.2714, 0.2869], ["Sc", 0.966, 0.5536, 0.1679], ["O", 0.8589, 0.162, 0.6577], ["O", 0.6356, 0.4244, 0.976], ["O", 0.6528, 0.2133, 0.8719], ["O", 0.1726, 0.2754, 0.8995], ["Sc", 0.3718, 0.97, 0.2018], ["Sc", 0.2348, 0.2101, 0.0562], ["O", 0.1621, 0.8906, 0.7819], ["Sc", 0.5469, 0.3576, 0.7941], ["Sc", 0.289, 0.9201, 0.9221], ["Sc", 0.8965, 0.4801, 0.4382], ["O", 0.1061, 0.6717, 0.1891], ["O", 0.6757, 0.3397, 0.6595], ["Sc", 0.7915, 0.7672, 0.1968], ["Sc", 0.938, 0.9297, 0.3643], ["O", 0.8004, 0.7198, 0.8165], ["Sc", 0.4555, 0.4297, 0.0623], ["O", 0.8584, 0.6166, 0.3072], ["O", 0.8386, 0.5616, 0.5981], ["Sc", 0.8764, 0.7447, 0.6481], ["Sc", 0.7321, 0.8547, 0.9176], ["O", 0.6223, 0.0821, 0.5792], ["N", 0.3254, 0.3347, 0.163], ["O", 0.6367, 0.9507, 0.7986], ["Sc", 0.6616, 0.515, 0.5787], ["Sc", 0.9206, 0.2663, 0.2657], ["O", 0.4041, 0.3836, 0.418], ["O", 0.6767, 0.8777, 0.0973], ["Sc", 0.3772, 0.7091, 0.5649], ["O", 0.5215, 0.9251, 0.3011], ["N", 0.0869, 0.2001, 0.1922], ["O", 0.8935, 0.2779, 0.4488], ["Sc", 0.2301, 0.597, 0.0677], ["Sc", 0.4449, 0.5449, 0.3415], ["Sc", 0.013, 0.5069, 0.6921], ["Sc", 0.1842, 0.7004, 0.7862], ["Sc", 0.9507, 0.0659, 0.0711], ["Sc", 0.2686, 0.4252, 0.81], ["O", 0.5869, 0.1607, 0.111], ["O", 0.9484, 0.895, 0.1789], ["O", 0.4244, 0.2957, 0.9264], ["Sc", 0.498, 0.1342, 0.9523], ["Sc", 0.6217, 0.8001, 0.4293], ["O", 0.2918, 0.5926, 0.4352], ["O", 0.364, 0.1132, 0.3258], ["Sc", 0.7073, 0.503, 0.2542], ["O", 0.1748, 0.2742, 0.4311], ["N", 0.0511, 0.6835, 0.6686], ["O", 0.5917, 0.5379, 0.7588], ["O", 0.1446, 0.3457, 0.6696], ["Sc", 0.2648, 0.4222, 0.54], ["Sc", 0.7559, 0.994, 0.6602], ["O", 0.931, 0.9214, 0.6883], ["O", 0.6273, 0.6815, 0.2584], ["O", 0.821, 0.3872, 0.1574], ["Sc", 0.1195, 0.674, 0.4884], ["O", 0.2324, 0.811, 0.538], ["O", 0.5928, 0.6916, 0.9547], ["Sc", 0.0336, 0.2079, 0.5585], ["Sc", 0.7275, 0.2694, 0.049], ["O", 0.3838, 0.3298, 0.6911], ["O", 0.3942, 0.6061, 0.1658], ["O", 0.3601, 0.5342, 0.9387], ["O", 0.8279, 0.6374, 0.0653], ["N", 0.0429, 0.0499, 0.4538]]}, "structure_after_r2scan": {"lattice_angstrom": [[10.943, -0.352, 0.175], [-0.352, 10.947, 0.132], [0.175, 0.132, 11.228]], "sites_fractional": [["O", 0.1205, 0.0158, 0.9884], ["Sc", 0.4878, 0.9643, 0.7082], ["Sc", 0.1726, 0.1207, 0.3262], ["O", 0.0043, 0.4345, 0.2916], ["Sc", 0.4813, 0.033, 0.4595], ["Sc", 0.6617, 0.0278, 0.2311], ["Sc", 0.0334, 0.0, 0.8181], ["Sc", 0.806, 0.2673, 0.7892], ["Sc", 0.0306, 0.3813, 0.9436], ["Sc", 0.5213, 0.7398, 0.1205], ["O", 0.3741, 0.0722, 0.5973], ["O", 0.3885, 0.0647, 0.8287], ["O", 0.7422, 0.8296, 0.5671], ["O", 0.1732, 0.9467, 0.2481], ["O", 0.1198, 0.1029, 0.6787], ["O", 0.4953, 0.8636, 0.5505], ["O", 0.8946, 0.2325, 0.9577], ["Sc", 0.7411, 0.573, 0.9113], ["O", 0.8162, 0.1327, 0.1798], ["O", 0.4073, 0.8219, 0.8161], ["O", 0.174, 0.7567, 0.9652], ["O", 0.541, 0.6301, 0.4913], ["O", 0.6033, 0.1587, 0.3652], ["Sc", 0.2933, 0.1722, 0.7123], ["O", 0.8784, 0.438, 0.8295], ["O", 0.1125, 0.4763, 0.0792], ["O", 0.3529, 0.0454, 0.0609], ["O", 0.1115, 0.5222, 0.8366], ["O", 0.9921, 0.8008, 0.4651], ["N", 0.701, 0.4283, 0.4241], ["O", 0.8797, 0.9752, 0.9285], ["O", 0.3569, 0.8117, 0.0957], ["Sc", 0.1034, 0.8514, 0.1134], ["Sc", 0.466, 0.6489, 0.8288], ["Sc", 0.1664, 0.3702, 0.2292], ["Sc", 0.111, 0.926, 0.5868], ["O", 0.5469, 0.4165, 0.2211], ["N", 0.3267, 0.6032, 0.7027], ["O", 0.7625, 0.8995, 0.3301], ["Sc", 0.7036, 0.2462, 0.5039], ["O", 0.0637, 0.5009, 0.5076], ["Sc", 0.4576, 0.2623, 0.2932], ["Sc", 0.9693, 0.5622, 0.167], ["O", 0.8688, 0.1625, 0.6663], ["O", 0.6328, 0.4237, 0.984], ["O", 0.6534, 0.213, 0.8828], ["O", 0.1719, 0.2841, 0.9007], ["Sc", 0.3555, 0.9514, 0.2176], ["Sc", 0.2393, 0.1917, 0.0406], ["O", 0.1728, 0.8968, 0.7737], ["Sc", 0.5503, 0.3565, 0.8098], ["Sc", 0.2928, 0.9156, 0.9215], ["Sc", 0.892, 0.4818, 0.4341], ["O", 0.111, 0.6862, 0.1931], ["O", 0.6747, 0.3348, 0.6656], ["Sc", 0.7881, 0.7689, 0.1939], ["Sc", 0.9514, 0.9252, 0.3538], ["O", 0.8029, 0.7242, 0.8167], ["Sc", 0.4481, 0.4246, 0.0685], ["O", 0.858, 0.6205, 0.3036], ["O", 0.8371, 0.5591, 0.5958], ["Sc", 0.8795, 0.7433, 0.6461], ["Sc", 0.7334, 0.8544, 0.9183], ["O", 0.6281, 0.0739, 0.5818], ["N", 0.3239, 0.3026, 0.1681], ["O", 0.6492, 0.9498, 0.7964], ["Sc", 0.6569, 0.51, 0.5848], ["Sc", 0.9146, 0.2665, 0.2669], ["O", 0.4012, 0.3788, 0.4188], ["O", 0.6692, 0.8791, 0.1004], ["Sc", 0.3782, 0.7068, 0.5553], ["O", 0.5123, 0.9114, 0.3084], ["N", 0.0741, 0.2059, 0.1744], ["O", 0.8841, 0.2755, 0.449], ["Sc", 0.2462, 0.6298, 0.074], ["Sc", 0.4562, 0.5407, 0.3446], ["Sc", 0.0079, 0.5076, 0.6855], ["Sc", 0.1827, 0.7042, 0.7829], ["Sc", 0.9486, 0.0789, 0.0634], ["Sc", 0.2684, 0.436, 0.7963], ["O", 0.585, 0.1551, 0.121], ["O", 0.9394, 0.896, 0.1667], ["O", 0.4227, 0.2818, 0.9476], ["Sc", 0.5002, 0.1278, 0.9656], ["Sc", 0.6282, 0.7985, 0.4372], ["O", 0.2944, 0.594, 0.4297], ["O", 0.3568, 0.0952, 0.337], ["Sc", 0.7076, 0.4995, 0.2519], ["O", 0.1599, 0.2866, 0.41], ["N", 0.0571, 0.6864, 0.6584], ["O", 0.5977, 0.5387, 0.7668], ["O", 0.1518, 0.3496, 0.6582], ["Sc", 0.2402, 0.4206, 0.5093], ["Sc", 0.768, 0.9914, 0.6558], ["O", 0.9405, 0.9199, 0.684], ["O", 0.6204, 0.6719, 0.259], ["O", 0.8232, 0.3897, 0.1585], ["Sc", 0.1213, 0.6817, 0.4758], ["O", 0.2411, 0.8185, 0.5209], ["O", 0.5944, 0.6925, 0.9637], ["Sc", 0.0296, 0.2062, 0.5538], ["Sc", 0.7273, 0.2713, 0.0525], ["O", 0.3964, 0.3325, 0.7143], ["O", 0.3939, 0.5844, 0.1726], ["O", 0.3597, 0.5348, 0.941], ["O", 0.8285, 0.64, 0.0673], ["N", 0.0427, 0.0545, 0.449]]}, "run_times": ["r²SCAN and HSE06 on the channel's crystal in our DFT code (4 atoms): 11 s on 16 vCPUs (Intel Xeon).", "melt and quench of the insulator on the channel with PET-MAD, 10 runs (291 atoms): 1,000 to 2,315 s each on 16 vCPUs (AMD EPYC, Intel Xeon).", "r²SCAN relaxation of the stack in our DFT code, 10 runs (381 atoms): 334 to 837 s each on 16 vCPUs (AMD EPYC, Intel Xeon).", "melt, quench and vibrations of the glass with PET-MAD, on its energy's gradient, 6 runs (107 atoms): 2,991 to 4,789 s each on 4 vCPUs (AMD EPYC).", "r²SCAN relaxation of the glass in our DFT code, 6 runs (107 atoms): 149 to 299 s each on 16 vCPUs (AMD EPYC, Intel Xeon).", "levels of the glass in our DFT code, once with HSE06 and twice with dielectric-dependent PBE0, 6 runs (107 atoms): 268 to 497 s each on 16 vCPUs (AMD EPYC, Intel Xeon)."]}